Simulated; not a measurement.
{"formula": "Al11O15N", "space_group": "P1", "property": "spontaneous polarisation and its reversal", "method": {"name": "r²SCAN, with a search for a non-polar structure from which the Berry phase could be followed, at 0 K", "program": "The DFT code, with our own scripts for that search", "known_error": "The search can miss a real ferroelectric, as in our tests it did NaNO₂, which reverses by turning its groups."}, "notes": ["The remaining notes are on the crystal's structure and ground state.", "The gap in r²SCAN is typically 20 to 30% too narrow, by our tests."], "structure": {"cell": {"a": 5.58, "b": 5.642, "c": 7.872, "alpha": 89.85, "beta": 88.84, "gamma": 89.77}, "sites": [["Al", "1a", 0, 0, 0], ["Al", "1a", 0.0009, 0.4875, 0.0002], ["Al", "1a", 0.0145, 0.2455, 0.6168], ["Al", "1a", 0.0311, 0.7396, 0.3555], ["Al", "1a", 0.2668, 0.2421, 0.2382], ["Al", "1a", 0.2721, 0.7498, 0.7372], ["Al", "1a", 0.5007, 0.745, 0.1191], ["Al", "1a", 0.5196, 0.236, 0.8568], ["Al", "1a", 0.5343, 0.002, 0.4844], ["Al", "1a", 0.5328, 0.4884, 0.4743], ["Al", "1a", 0.7596, 0.7499, 0.738], ["O", "1a", 0.0163, 0.9745, 0.7453], ["O", "1a", 0.0171, 0.5157, 0.7461], ["O", "1a", 0.035, 0.4869, 0.2278], ["O", "1a", 0.0365, 0.9951, 0.2283], ["O", "1a", 0.242, 0.7405, 0.978], ["O", "1a", 0.2484, 0.2436, 0.9927], ["O", "1a", 0.2812, 0.2465, 0.4818], ["O", "1a", 0.283, 0.7342, 0.4968], ["O", "1a", 0.497, 0.4889, 0.245], ["O", "1a", 0.4975, 0.9958, 0.2508], ["O", "1a", 0.5161, 0.5079, 0.7297], ["O", "1a", 0.7531, 0.2488, 0.4987], ["O", "1a", 0.7619, 0.7383, 0.4896], ["O", "1a", 0.7754, 0.7425, 0.9853], ["O", "1a", 0.7877, 0.2458, 0.972], ["N", "1a", 0.5149, 0.9737, 0.727]], "relaxed_in": "r²SCAN", "starting_structure": "a calculated one from the Materials Project"}, "values": {"spontaneous_polarisation_μC_per_cm2": null, "switching_barrier_upper_bound_meV_per_atom": null, "polar_well_depth_upper_bound_meV_per_atom": null, "ideal_switching_field_upper_bound_MV_per_cm": null}, "ground_state": {"method": "r²SCAN", "program": "dft", "energy_above_hull_meV_per_atom": 53, "magnetic_order": "none"}, "notes_on_the_results": {"notes": ["No polarisation is given. It would be the change from a non-polar structure that lies halfway between the crystal and a copy with its whole polarisation reversed. No such structure was found in the crystal's own cell that the atoms could reach by moving directly, without colliding. A non-polar structure that leads to no such copy may still lie nearby. Each atom is taken straight to a nearby place of its kind in the reversed copy, so routes on which a group turns far, and most on which layers slide, aren't tried."]}}